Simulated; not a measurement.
{"formula": "Ag2AlBS4", "space_group": "I-4", "property": "point defect", "of": {"defect": "Be on B's site"}, "method": {"name": "HSE06 supercell at one k-point, with the atoms held where r²SCAN left them after a search in PBEsol, and corrected for its size", "program": "VASP 6.6.1, with our DFT code for the band gap and the permittivities, and pydefect 0.10.1 for the correction"}, "notes": ["Charges from +1 to −1 were calculated, in a supercell of 48 atoms whose images lie 10.0 Å apart. There, at one mean-value k-point, away from Γ, VASP relaxed eight defect structures with PBEsol, and then, with r²SCAN, the best at each charge that the defect held. A relaxation stops, often at its first step in the second functional, once it is predicted to gain under 4 meV more in the first or 8 meV in the second, and that gain is counted. One that runs out of steps may have up to 50 meV left. The size correction (after Kumagai and Oba) uses a static permittivity of 8.0 to 8.7 by axis.", "Only the nearest neighbours are listed, so longer bonds may be left out.", "The remaining notes are on the crystal's structure and ground state.", "r²SCAN puts Cu's and Ag's filled d levels too high, so such a compound's gap is typically 0.6 to 1.1 eV too narrow, and can close."], "caution": "Some of these results are doubtful; see the notes after them.", "values": {"host_band_gap_eV": 3.23, "stable_charges": [0, -1], "transition_levels": [{"charges": "0/-1", "above_valence_band_eV": null, "below_conduction_band_eV": null}]}, "structure": {"cell": {"a": 5.59, "c": 9.546}, "sites": [["Ag", "2a", 0, 0, 0], ["Ag", "2c", 0, 0.5, 0.25], ["Al", "2b", 0, 0, 0.5], ["B", "2d", 0, 0.5, 0.75], ["S", "8g", 0.1821, 0.2784, 0.6353]], "relaxed_in": "r²SCAN", "starting_structure": "a calculated one from the Alexandria database"}, "ground_state": {"method": "r²SCAN", "program": "our DFT code", "energy_above_hull_meV_per_atom": 28, "magnetic_order": "none"}, "notes_on_the_results": {"notes": ["VASP then ran HSE06 on two of the defect's structures and on the perfect cell, with the atoms held. Those are the states that were stable in r²SCAN or might become so, and the hybrid hasn't tested any other charge. The valence-band top is the perfect cell's highest level, moved by r²SCAN's step from its k-point to the true top, and the gap of 3.2 eV is HSE06's by our DFT code.", "A carrier is widely spread in the hybrid. In so small a cell its exchange with itself and the size correction then make its level too deep, so that isn't settled. In our tests such acceptors came out 0.15 to 0.35 eV deeper than measured.", "As the Fermi level rises through the gap, the defect's charge goes from 0 to −1. (0/−1) isn't settled, and came out 0.35 eV above the valence-band top and 2.88 eV below the conduction-band bottom. No positive state was found to be stable in the gap.", "Counting from the valence-band top, the study from r²SCAN's energies, in the same gap, has (0/−1) shallow, about 0.18 eV from the valence-band top by a hydrogen-like model.", "At a charge of −1, it has 4 S at 2.09 Å, where B had 4 S at 1.94 Å. At a charge of 0, with one unpaired electron, it has 4 S at 2.09 Å, where B had 4 S at 1.94 Å.", "At a charge of 0 a carrier has a wide orbital, which in so small a cell gains up to 0.15 eV too much by exchange with itself, so it may be bound that much less.", "HSE06 often makes so wide a gap too narrow, by a few tenths of an eV or, in the widest, by over 2 eV, so levels may lie further from one edge or both than is given, and one just inside the true gap may be missed."], "on_the_method": {"known_error": "Only two deep acceptors' levels were checked, which were 0.06 and 0.13 eV deeper than measured."}}, "run_times": {"this_property": ["Our DFT code, r²SCAN single point (8 atoms, 4×4×4 k-mesh): 12 s on 4 vCPUs (AMD EPYC 7R43).", "Our DFT code, HSE06 single point with band energies (8 atoms, 4×4×4 k-mesh, bands at 1 k-point): 19 s on 16 vCPUs (Intel Xeon).", "Our DFT code, r²SCAN single point with band energies (8 atoms, 128 k-points, bands at 4 k-points): 8 s on 4 vCPUs (Intel Xeon Platinum 8488C).", "Our DFT code, r²SCAN DFPT Γ-point phonons, permittivity and Born charges with their ground state (8 atoms, 5×5×5 k-mesh, further k-points of its own for the field's response): 19 s on 16 vCPUs (AMD EPYC).", "pydefect, finite-size charge corrections, 8 runs: 2 to 3 s each on 4 vCPUs, summing to 20 s.", "Its runs, timed or not, include those on the perfect crystal, and the semilocal search for the defect's structures."]}}